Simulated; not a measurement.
{"formula": "LuAgSi", "space_group": "P-62m", "property": "Seebeck coefficient against doping and temperature", "of": {"carriers": "electrons"}, "method": {"name": "Boltzmann equation at a constant relaxation time, on r²SCAN's bands with spin–orbit coupling", "program": "The DFT code and BoltzTraP2 26.3.1", "known_error": "In our tests on six undoped semimetals at 300 K, it had the wrong sign in four, and missed the measured coefficients by 9 to 177 μV/K. In later tests with the DFT code on ScAs and WSi₂, whose bands overlap by over 1 eV, it had the right signs, and missed their small coefficients by up to 7 μV/K. Our only test on a doped crystal whose bands overlap by over 0.1 eV in r²SCAN was Cu₃SbSe₄, which is really a semiconductor, and there it missed measured coefficients by up to 340 μV/K."}, "notes": ["BoltzTraP2 interpolated the bands from 586 k-points that symmetry leaves distinct, and misses further points near the edges by about 2 meV.", "Each mass is that of one parabolic band with as many electrons and the same conductivity or Seebeck coefficient. Those are of the electrons alone, and count the undoped crystal's own among them.", "The values without an axis are for grains of all orientations side by side.", "While one sign of carrier conducts, the coefficient depends on how the relaxation time changes with energy, and not on its length. The second set of values has scattering in proportion to the density of states, which in doped crystals missed measurements by more, nearly always falling short, and sometimes had the wrong sign. Among undoped semimetals it had the measured sign in CoSi, NbP, NbAs, TaAs and ScAs, but on r²SCAN's bands not in Fe₂VAl.", "Doping only moves the Fermi level in the static crystal's bands, which is crude at 10²¹ per cm³. Phonon drag and polarons are left out, and whether the crystal can be so doped or so heated isn't calculated."], "caution": "Some of these results are doubtful; see the notes after them.", "structure": {"cell": {"a": 6.908, "c": 4.108}, "sites": [["Lu", "3f", 0.4188, 0, 0], ["Ag", "3g", 0.7488, 0, 0.5], ["Si", "1a", 0, 0, 0], ["Si", "2d", "1/3", "2/3", 0.5]], "relaxed_in": "r²SCAN", "starting_structure": "a calculated one from the Materials Project"}, "values": {"net_doping_per_cm3": [1e+18, 1e+19, 1e+20, 1e+21], "seebeck_coefficient_microvolt_per_K": {"300 K": [-12, -12, -13, -7], "600 K": [-11, -11, -13, -21], "900 K": [-3, -3, -7, -28]}, "seebeck_coefficient_with_scattering_by_density_of_states_microvolt_per_K": {"300 K": [-18, -18, -19, -16], "600 K": [-25, -25, -27, -25], "900 K": [-23, -24, -26, -27]}, "seebeck_coefficient_by_axis_microvolt_per_K": {"a": {"300 K": [-5, -5, -5, 5], "600 K": [5, 5, 3, -15], "900 K": [18, 18, 14, -25]}, "c": {"300 K": [-18, -18, -19, -12], "600 K": [-22, -23, -25, -24], "900 K": [-17, -18, -21, -29]}}, "conductivity_over_relaxation_time_1e18_per_ohm_m_s": {"300 K": [49, 49, 50, 61], "600 K": [51, 51, 52, 62], "900 K": [55, 55, 56, 64]}, "conductivity_over_relaxation_time_by_axis_1e18_per_ohm_m_s": {"a": {"300 K": [31, 31, 31, 30], "600 K": [32, 32, 32, 32], "900 K": [34, 34, 34, 35]}, "c": {"300 K": [85, 85, 88, 120], "600 K": [90, 90, 93, 120], "900 K": [98, 98, 99, 120]}}, "undoped_seebeck_coefficient_microvolt_per_K": {"300 K": -12, "600 K": -11, "900 K": -3}, "undoped_seebeck_coefficient_with_scattering_by_density_of_states_microvolt_per_K": {"300 K": -18, "600 K": -25, "900 K": -23}, "undoped_seebeck_coefficient_by_axis_microvolt_per_K": {"a": {"300 K": -5, "600 K": 5, "900 K": 18}, "c": {"300 K": -18, "600 K": -22, "900 K": -17}}, "undoped_conductivity_over_relaxation_time_1e18_per_ohm_m_s": {"300 K": 49, "600 K": 51, "900 K": 55}, "undoped_conductivity_over_relaxation_time_by_axis_1e18_per_ohm_m_s": {"a": {"300 K": 31, "600 K": 32, "900 K": 34}, "c": {"300 K": 85, "600 K": 90, "900 K": 98}}, "undoped_carriers_of_each_sign_per_cm3": {"300 K": 3.4e+20, "600 K": 4e+20, "900 K": 4.9e+20}, "fermi_level_above_the_conduction_band_bottom_eV": {"300 K": [0.17, 0.17, 0.18, 0.32], "600 K": [0.17, 0.17, 0.18, 0.32], "900 K": [0.17, 0.17, 0.19, 0.32]}, "conductivity_mass_in_electron_masses": {"300 K": [0.3, 0.3, 0.32, 0.49], "600 K": [0.35, 0.35, 0.36, 0.51], "900 K": [0.41, 0.41, 0.42, 0.55]}, "seebeck_mass_in_electron_masses": {"300 K": [0.86, 0.86, 0.85, 0.44], "600 K": [0.8, 0.8, 0.79, 0.64], "900 K": [0.78, 0.78, 0.77, 0.69]}, "highest_power_factor_over_relaxation_time_1e10_W_per_m_K2_s": {"300 K": 1.0, "600 K": 2.8, "900 K": 5.0}, "doping_at_that_power_factor_per_cm3": {"300 K": 2e+20, "600 K": 1e+21, "900 K": 1e+21}, "seebeck_coefficient_at_that_power_factor_microvolt_per_K": {"300 K": -14, "600 K": -21, "900 K": -28}, "overlap_of_these_bands_eV": 0.34}, "ground_state": {"method": "r²SCAN", "program": "dft", "energy_above_hull_meV_per_atom": 0, "magnetic_order": "none"}, "notes_on_the_results": {"notes": ["The undoped crystal's own electrons and holes change the coefficient by 10 μV/K or more up to 10²⁰ per cm³ at 300 K, up to 10²¹ at 600 K and up to 10²¹ at 900 K, and the second set's often at heavier doping and lower temperature too. Those values hang on the overlap, and on giving electrons and holes the same relaxation time. r²SCAN can close a real gap. HSE06 gives these bands no gap.", "The bands have an overlap of 0.34 eV, against an overlap of 0.33 eV without spin–orbit coupling. A narrow gap or an overlap can change much with the method, and these results with it.", "Within 0.3 eV of their bottom, the conduction bands have minima at a point near k = (0.22, 0.18, 0) (6 valleys). Here k is in the reciprocal axes of the conventional cell. Valleys with a barrier of under 15 meV between them count as one.", "If the real crystal has a gap, even HSE06 may leave it too narrow or closed, since the structure was relaxed without one, which can move the bonds that set it.", "The undoped values hang on the overlap, and the coefficient above all on the assumption that electrons and holes have the same relaxation time.", "The highest power factor is sought among the dopings of 10¹⁷ to 10²¹ per cm³ that give the coefficient the carriers' own sign, and leave the Fermi level within 0.5 eV of the overlap. At 600 and 900 K it is still rising at one of those limits. At 300, 600 and 900 K its coefficient is under 100 μV/K in size, so the carriers' own conduction of heat would leave a poor thermoelectric.", "The remaining notes are on the crystal's structure and ground state.", "Learned potentials relaxed some other structures of this formula and put them higher, and DFT didn't calculate them, so one may still be lower."]}, "run_times": {"this_property": ["r²SCAN+SOC single point with band energies, 4 runs (9 atoms, 360 k-points): from 23 s (bands at 35 k-points) to 1.8 min (bands at 240 k-points) on 16 vCPUs (Intel Xeon), summing to 4.8 min.", "BoltzTraP2, band interpolation and Boltzmann transport (9 atoms, 20 bands, 586 irreducible k-points): 27 s on 4 vCPUs (AMD EPYC).", "BoltzTraP2, band interpolation and search for valleys (9 atoms, 20 bands, 586 irreducible k-points): 19 s on 4 vCPUs (AMD EPYC).", "Together these used 79 vCPU-minutes."]}}